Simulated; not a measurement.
{"formula": "RuIr2Cu", "space_group": "P4/mmm", "property": "plasma frequency and Fermi velocity", "method": {"name": "r²SCAN", "program": "The DFT code and BoltzTraP2 26.3.1", "known_error": "In our tests on 28 metals, its plasma frequencies missed the measured ones by 13% in the median and were mostly too high, most of all in the magnets Fe and FeSn, at 1.7 and 2.6 times the measured."}, "notes": ["BoltzTraP2 interpolated the bands from 845 irreducible k-points. The sums over the Fermi surface are at 300 K, without spin–orbit coupling. The plasma frequency is Drude's, unscreened. All electrons are taken to have one mean free path λ, which isn't calculated. Correlations that make electrons heavier are left out."], "values": {"plasma_frequency_eV": 7.04, "rms_fermi_velocity_1e5_m_per_s": 5.54, "resistivity_times_mean_free_path_1e-16_ohm_m2": 5.92, "lowest_plasma_frequency_eV": 5.9, "highest_plasma_frequency_eV": 7.55, "resistivity_times_mean_free_path_along_best_axis_1e-16_ohm_m2": 5.09, "resistivity_times_mean_free_path_along_worst_axis_1e-16_ohm_m2": 8.78}, "structure": {"cell": {"a": 2.706, "c": 7.335}, "sites": [["Ru", "1a", 0, 0, 0], ["Ir", "2h", 0.5, 0.5, 0.2511], ["Cu", "1b", 0, 0, 0.5]], "relaxed_in": "r²SCAN", "starting_structure": "a calculated one from the Alexandria database"}, "ground_state": {"method": "r²SCAN", "program": "dft", "energy_above_hull_meV_per_atom": 69, "magnetic_order": "none"}, "notes_on_the_results": {"notes": ["The plasma frequency is 7.55 eV in the ab plane and 5.90 along c, with a root mean square of 7.04. On their own k-mesh, these sums have 0.83 states per eV and atom at the Fermi level.", "The resistivity times λ is 5.09 × 10⁻¹⁶ Ω m² in the ab plane and 8.78 along c, with a harmonic mean of 5.92."]}, "run_times": {"this_property": ["r²SCAN single point with band energies, 5 runs (4 atoms, 800 k-points): from 8 s (bands at 140 k-points) to 20 s (bands at 845 k-points) on 4 vCPUs (AMD EPYC), summing to 68 s.", "BoltzTraP2, band interpolation and Boltzmann transport, 3 runs (4 atoms, 8 bands): from 15 s (140 irreducible k-points) to 22 s (845 irreducible k-points) on 4 vCPUs (Intel Xeon), summing to 55 s.", "Together these used 8.2 vCPU-minutes."]}}